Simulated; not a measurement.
{"formula": "W4Cr2Al3C3", "space_group": "C2/c", "property": "relaxed structure and formation energy", "method": {"name": "r²SCAN", "program": "our DFT code", "known_error": "On magnetic metals in our tests, it missed measured formation enthalpies by 0.08 eV per atom and volumes by 2% on average. Its competing phases and elements may have used any of our builds. Put on one zero, their energies agreed within 0.13 meV per atom in nine of ten, but about one magnetic run in fifty ended in another state."}, "notes": ["A learned potential took the relaxation's first steps, and DFT finished it. No distortion of lower symmetry was looked for, except any that an order of spins or orbitals brings, so the crystal may be unstable against one.", "The values with spin–orbit coupling rest on a further run, with no atom moved and the spins started along c. All the others leave it out. In our tests on six compounds, our DFT code and VASP differed by 0.01 eV per atom on average in the coupling's effect on the formation energy.", "The hull is built from a list of measured and predicted phases of these elements, in the same method. Most of those were relaxed by a learned potential and then loosely by DFT, which in a few left the potential's cell as it was.", "In our tests the cohesive energies of 22 transition metals missed by 0.4 eV per atom on average, and a compound carries its elements' errors in proportion.", "The states at the Fermi level are averaged over about 0.1 eV.", "A label such as W1 counts that element's sites, in the structure's order.", "The formation energy is relative to bcc W, antiferromagnetic bcc Cr, fcc Al and graphite.", "Our list of phases has no other structure of this formula, so none was compared.", "r²SCAN puts the magnetic metals Cr, Fe and Co too low in energy beside many of their compounds, so one that has been made can seem unstable, most of all where that element is among its competing phases. In our tests, the formation energies of CoSb, Co₂P, Zr₂Co, HfCo₂, FeGe, FeSi and Cr₃Si lay about 0.1 to 0.2 eV per atom above measured ones, but those of Pt's alloys with Cr or Fe (CrPt₃, FePt, FePt₃ and Fe₃Pt) lay about as far below.", "r²SCAN can give a metal moments that are too large, or that the real one lacks, and can choose the wrong order."], "structure": {"cell": {"a": 8.869, "b": 5.112, "c": 13.846, "beta": 102.54}, "sites": [["W", "8f", 0.1129, 0.0854, 0.0884], ["W", "8f", 0.221, 0.0836, 0.4115], ["Cr", "8f", 0.0525, 0.4166, 0.9085], ["Al", "4e", 0, 0.9154, 0.25], ["Al", "8f", 0.1652, 0.4193, 0.2502], ["C", "4c", 0.25, 0.25, 0], ["C", "8f", 0.0808, 0.2576, 0.5001]], "relaxed_in": "r²SCAN", "before_relaxation": {"source": "a calculated one from the Open Quantum Materials Database", "space_group": "C2/c", "cell": {"a": 8.942, "b": 5.161, "c": 13.534, "beta": 102.69}, "sites": [["W", "8f", 0.1133, 0.0835, 0.0908], ["W", "8f", 0.2198, 0.0836, 0.4092], ["Cr", "8f", 0.0559, 0.4162, 0.9168], ["Al", "4e", 0, 0.8948, 0.25], ["Al", "8f", 0.1554, 0.4285, 0.2498], ["C", "4c", 0.25, 0.25, 0], ["C", "8f", 0.0804, 0.2591, 0.5]]}}, "values": {"formation_energy_eV_per_atom": -0.055, "energy_above_hull_meV_per_atom": 134, "cohesive_energy_eV_per_atom": 6.09, "band_gap_eV": 0.0, "states_at_fermi_level_per_eV_per_atom": 0.4, "unenhanced_sommerfeld_coefficient_mJ_per_K2_per_mol_of_atoms": 0.94, "density_g_per_cm3": 10.37, "volume_Å3_per_atom": 12.77, "magnetic_order": "ferromagnetic", "kind_of_order_is_decided_in_this_method": true, "net_moment_μB_per_formula_unit": 4.31, "formation_energy_with_spin_orbit_eV_per_atom": -0.041, "band_gap_with_spin_orbit_eV": 0.0, "states_at_fermi_level_with_spin_orbit_per_eV_per_atom": 0.41, "dimensions_of_bonding": 3, "is_polar": false, "nearest_neighbours_Å": {"Cr–C": 2.08, "W–C": 2.08, "Cr–Al": 2.72}, "neighbours": {"W1 and W2": "3 C at 2.08 to 2.12 Å, 3 Al at 2.77 to 2.78 Å, 5 W at 2.94 to 2.96 Å and 4 Cr at 2.94 to 2.97 Å", "Cr": "3 C (2 at 2.08 and 1 at 2.11 Å), 3 Al (1 at 2.72 and 2 at 2.73 Å), 8 W at 2.94 to 2.97 Å and 1 Cr at 3.01 Å", "Al1 and Al2": "2 Cr at 2.72 to 2.73 Å, 4 W at 2.77 to 2.78 Å and 6 Al at 2.93 to 2.97 Å [anticuboctahedron]", "C1": "4 W at 2.08 Å and 2 Cr at 2.11 Å [CW₄Cr₂ octahedron]", "C2": "2 Cr at 2.08 Å and 4 W (2 at 2.08 and 2 at 2.12 Å) [CCr₂W₄ octahedron]"}, "lowest_mixture_of_other_formulas": [{"formula": "WC", "space_group": "P-6m2", "share_of_atoms": 0.5, "formation_energy_eV_per_atom": -0.177, "structure_is_from": "the Materials Project"}, {"formula": "CrAl", "space_group": "Pm-3m", "share_of_atoms": 0.333, "formation_energy_eV_per_atom": -0.232, "structure_is_by_analogy": true}, {"formula": "W3Al8", "space_group": "C2/m", "share_of_atoms": 0.087, "formation_energy_eV_per_atom": -0.2, "structure_is_by_analogy": true}, {"formula": "W3Al", "space_group": "Pm-3n", "share_of_atoms": 0.079, "formation_energy_eV_per_atom": -0.082, "structure_is_by_analogy": true}], "energy_above_that_mixture_meV_per_atom": 134}, "notes_on_the_results": {"notes": ["Through its 3 C, each W shares edges with 2 W and 1 Cr, and corners with 5 W (W–C–W 90 to 180°) and 4 Cr. Through its 3 C, Cr shares edges with 2 W and 1 Cr, and corners with 8 W and 1 Cr (Cr–C–Cr 180°). That count leaves out Al."]}, "run_times": {"relaxation_and_ground_state": ["The learned potential PET-OMat, first guess at the structure, which DFT may not use (24 atoms): 15 s on 4 vCPUs (AMD EPYC).", "Our DFT code, r²SCAN single point, 22 runs: from 9 s (24 atoms, 192 k-points, light settings) to 3.6 min (48 atoms, 96 k-points, spin-polarised, light settings) on 16 vCPUs, summing to 23 min.", "Our DFT code, r²SCAN relaxation, 3 runs (spin-polarised, 6 steps): from 46 s (24 atoms, 144 k-points) to 4.0 min (48 atoms, 80 k-points) on 16 vCPUs (Intel Xeon), summing to 7.2 min.", "Our DFT code, r²SCAN single point with band energies (24 atoms, 300 k-points, bands at 215 k-points, spin-polarised): 1.9 min on 16 vCPUs (Intel Xeon).", "Our DFT code, r²SCAN single point with density of states (24 atoms, 72 k-points, 576-point k-mesh for the density of states, spin-polarised): 50 s on 16 vCPUs (Intel Xeon).", "Our DFT code, r²SCAN+SOC single point with density of states (24 atoms, 72 k-points, 576-point k-mesh for the density of states): 3.3 min on 16 vCPUs (Intel Xeon).", "Together these used 9.6 vCPU-hours."]}}